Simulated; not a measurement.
{"formula": "Zr3GeO8", "space_group": "I-42m", "property": "point defect", "of": {"defect": "N on O's site", "site": ["O", "8i", 0.2132, 0.2132, 0.4113]}, "method": {"name": "r²SCAN supercell at one k-point, searched from several starting structures in PBEsol, relaxed in VASP, given its energies by single points in our DFT code, corrected for its size, and set against HSE06's band edges, with VASP's changes of energy in a larger supercell of 144 atoms", "program": "VASP 6.6.1 for the supercells' structures, with our DFT code for their energies, our DFT code for the band edges and the permittivity, and pydefect 0.10.1 for the correction", "known_error": "Twenty-four acceptors' levels were 0.26 eV from measured ones on average, and mostly too deep; formation energies were 0.5 eV off for Schottky and Frenkel pairs, nearly all in halides, and a like calculation of neutral oxygen vacancies was 0.8 eV off; those tests had no larger supercell, with which 21 acceptors' error fell from 0.22 to 0.16 eV. All those tests but the oxygen vacancies' had VASP's energies for the supercells, and not our DFT code's. The cells weren't relaxed again in our DFT code, which would usually change the energies only slightly. A capture's relaxation and emission peak are more sensitive to that."}, "notes": ["The remaining notes are on the crystal's structure and ground state.", "The gap in r²SCAN is typically 20 to 30% too narrow, by our tests."], "caution": "Some of these results are doubtful; see the notes after them.", "structure": {"cell": {"a": 5.015, "c": 10.493}, "sites": [["Zr", "2a", 0, 0, 0], ["Zr", "4d", 0, 0.5, 0.25], ["Ge", "2b", 0, 0, 0.5], ["O", "8i", 0.1961, 0.1961, 0.1598], ["O", "8i", 0.2132, 0.2132, 0.4113]], "relaxed_in": "r²SCAN", "starting_structure": "a measured one from the Crystallography Open Database"}, "values": {"host_band_gap_eV": 5.72, "stable_charges": [3, 2, 1, -1], "further_charges_may_be_stable": true, "transition_levels": [{"charges": "+3/+2", "above_valence_band_eV": 1.27, "below_conduction_band_eV": 4.45}, {"charges": "+2/+1", "above_valence_band_eV": 1.56, "below_conduction_band_eV": 4.17}, {"charges": "+1/-1", "above_valence_band_eV": 1.93, "below_conduction_band_eV": 3.79}], "formation_energy_with_fermi_level_at_valence_band_top_eV": {"+3": -1.54, "+2": -0.27, "+1": 1.29, "0": 3.38, "-1": 5.15}, "formation_energy_with_fermi_level_in_mid_gap_eV": 2.29, "growth_for_these_energies": {"favours_the_defect": "most", "chemical_potentials_from_elements_at_0_K_eV": {"N": -1.03, "O": -2.79}, "in_equilibrium_with": ["elemental Ge", "N₂ gas at 1000 K and 1 bar", "solid ZrO₂ from the Materials Project"]}, "unpaired_electrons": {"+3": 0, "+2": 1, "+1": 0, "-1": 0}, "capture_of_a_carrier": {"charge_before": 0, "captures": "electron", "zero_phonon_line_eV": 3.95, "relaxation_energy_eV": null, "mean_phonon_energy_meV": null, "huang_rhys_factor": null, "classical_barrier_to_nonradiative_capture_eV": null, "emission_peak_if_radiative_eV": null, "emission_width_at_300_K_eV": null}}, "ground_state": {"method": "r²SCAN", "program": "our DFT code", "energy_above_hull_meV_per_atom": 2, "magnetic_order": "none"}, "notes_on_the_results": {"notes": ["Charges from +3 to −1 were calculated, in a supercell of 60 atoms whose images lie 9.5 Å apart. There, at one mean-value k-point, away from Γ, VASP relaxed 61 defect structures with PBEsol, and then, with r²SCAN, the best at each charge that the defect held. A relaxation stops, often at its first step in the second functional, once it is predicted to gain under 4 meV more in the first or 8 meV in the second, and that gain is counted. One that runs out of steps may have up to 50 meV left. The size correction (after Kumagai and Oba) uses a static permittivity of 16 to 27 by axis. Each of two sites of O had its own search through the charges. The numbers here are for the site O2, on which the defect costs least in r²SCAN, to within 0.05 eV, at a charge of +1.", "Aligned by the mean electrostatic potential, HSE06's valence-band top lies 0.74 eV below r²SCAN's, and its conduction-band bottom 0.39 eV above r²SCAN's, whose gap is 4.60 eV with the supercell's settings. Unless it is said below, a deep level stays put while those edges move, so its depth changes by that edge's shift.", "The formation energies and levels are from single points in our DFT code with r²SCAN, at the same k-point, on the structures that VASP relaxed: the perfect cell's and the defect's at charges of +3, +2, +1, 0 and −1. The elements' energies are our DFT code's too, as the chemical potentials are. The structures, the spins, the orbitals that decide which states count, the changes in the larger supercell and the relaxation that follows a capture are VASP's. So are r²SCAN's own gap and band edges above, and the energy by which the perfect crystal traps a carrier, which therefore compares only roughly with the energies here. Any other structure's energy is VASP's, plus the two codes' difference at the nearest of those charges.", "With r²SCAN, VASP also relaxed the states that are stable or nearly so in a larger supercell, of 144 atoms whose images lie 11.9 Å apart, and corrected them likewise. That changed their energies by +0.05 eV at +3, +0.07 eV at +2, −0.06 eV at +1, 0.00 eV at 0 and −0.01 eV at −1. The results include those changes, while the structures, the relaxation that follows a capture and any other state's energy are the first cell's. Counting from the valence-band top, the first cell alone gave (+3/+2) at 1.25 eV; (+2/+1) at 1.69 eV; (+1/−1) at 1.91 eV. A still larger cell might move (+2/+1) by up to as much again, either way.", "The level (+1/−1) takes more than one electron at once (negative U), and there the charge 0 lies 0.16 eV higher.", "At a charge of −1, it has 1 Ge at 1.79 Å and 3 Zr at 2.16 to 2.32 Å, where O had 1 Ge at 1.78 Å and 3 Zr at 2.24 to 2.47 Å. At a charge of +1, it has 1 O at 1.47 Å, 1 Ge at 1.85 Å and 3 Zr at 2.29 to 2.52 Å, where O had 1 Ge at 1.78 Å and 3 Zr at 2.24 to 2.47 Å, and one O atom has moved 1.1 Å towards the defect's site. At a charge of +2, with one unpaired electron and 71% of the atoms' spin on one N, it has 1 O at 1.39 Å, 1 Ge at 1.96 Å and 1 Zr at 2.28 Å, where O had 1 Ge at 1.78 Å and 3 Zr at 2.24 to 2.47 Å, and lies 1.0 Å off the site. At a charge of +3, it has 2 O at 1.38 to 1.45 Å and 1 Ge at 1.90 Å, where O had 1 Ge at 1.78 Å and 3 Zr at 2.24 to 2.47 Å, and lies 1.4 Å off the site, and one O atom has moved 0.7 Å off its site.", "These energies put the crystal 2 meV per atom above its competing phases of other formulas, which is within the functional's error, so it is taken as level with them, which narrows the chemical potentials' range or fixes them.", "At a charge of 0 the defect can capture an electron from the conduction-band bottom, which frees 3.95 eV. The energy that the atoms then give to phonons is too sensitive to the small forces that were left on the initial structure, so it isn't given, and nor is what follows from it. Any error in HSE06's gap passes into these energies. This capture is at the level (0/−1), 1.77 eV above the valence-band top and 3.95 eV below the conduction-band bottom. That isn't among the levels above, since the state at a charge of 0 misses being stable by 0.16 eV where it comes nearest. In that state, with one unpaired electron and 70% of the atoms' spin on one N, it has 1 Ge at 1.83 Å and 3 Zr at 2.26 to 2.68 Å, where O had 1 Ge at 1.78 Å and 3 Zr at 2.24 to 2.47 Å. The electron is taken from its band's edge, though by this method it first traps itself in this crystal, by 0.50 eV, which would lower the zero-phonon line by as much.", "The levels on the other site are only for information, and are from r²SCAN's energies in the first supercell, counted from HSE06's valence-band top. On O1 it costs 0.64 eV more in mid-gap, and has (+3/+2) at 1.32 eV; (+2/+1) at 1.50 eV; (+1/0) at 1.72 eV; (0/−1) at 2.11 eV.", "N₂ and O₂ are taken as no richer than at 1000 K and 1 bar, and all else is at 0 K. With the Fermi level less than 0.51 eV above the valence-band top, or less than 0.58 eV below the conduction-band bottom, its energy is below zero, so it would form until it had pushed the Fermi level back.", "No charge more positive than +3 was calculated, though it may reach one, so a level may be missing, and the formation energy too high. Only the nearest neighbours are listed, so longer bonds may be left out. An element's sites are numbered in the order in which the structure lists them. HSE06 often makes so wide a gap too narrow, by a few tenths of an eV or, in the widest, by over 2 eV, so levels may lie further from one edge or both than is given, and one just inside the true gap may be missed. The edges' error also passes into the formation energies of charged states, and of those with a shallow or localised carrier."]}, "run_times": {"this_property": ["Our DFT code, r²SCAN single point, 7 runs: from 4 s (12 atoms, 75 k-points) to 53 s (60 atoms, 1 k-point, spin-polarised) on 4 vCPUs, summing to 3.4 min.", "Our DFT code, HSE06 single point with band energies (12 atoms, 75 k-points, bands at 6 k-points): 53 s on 16 vCPUs (AMD EPYC).", "Our DFT code, r²SCAN single point with band energies (12 atoms, 147 k-points, bands at 4 k-points): 10 s on 4 vCPUs (Intel Xeon 6975P-C).", "Our DFT code, r²SCAN DFPT Γ-point phonons, permittivity and Born charges with their ground state (12 atoms, 75 k-points, 75-point k-mesh for the density and further k-points of its own for the field's response): 77 s on 4 vCPUs (Intel Xeon Platinum 8488C).", "pydefect, finite-size charge corrections, 67 runs: 2 s each on 4 vCPUs (Intel Xeon), summing to 2.2 min.", "Its runs, timed or not, include those on the perfect crystal, and any on an element, but not those behind its hull of competing phases."]}}